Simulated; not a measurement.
{"formula": "Pb8Fe3F24", "space_group": "P-1", "property": "orbital make-up of the electronic states", "method": {"name": "r²SCAN+U (U = 2.5 eV on Fe), with Löwdin's projections of the states", "program": "our DFT code", "known_error": "In our tests on eleven compounds of Cr to Ni, VASP's U, which acts on other orbitals than our DFT code's, gave the d states 1 to 9 points more of the valence edge, in one made the lowest empty state another band's, and moved the d states' centre up by up to 0.4 eV and the anion's p down by up to 0.6 in the five where those were compared, while another choice of orbitals often changes a share by 10 to 60% of itself."}, "notes": ["Our DFT code projects the states on free atoms' orbitals, made orthogonal by Löwdin's method, and our own script averages over energy, so counts and shares are approximate.", "A shell's centre is the mean energy of the middle 80% of its filled states, over all its element's atoms, and its marks are the means around their 10% and 90% points. Its count includes its share of the bonds, so a formally empty shell has one too.", "What a shell has below the lowest energy that is counted, as in the 2s bands of N, O and F, is left out, so its count can be short.", "Energies are from the valence-band top, and states are counted down to −12 eV, or −17 for Pb 6s. A shell may have gaps between its marks, so its centre is a mean and needn't be a level. Weight in a distant band can pull a mark far out, and the centre too.", "The U lowers the filled states of the shell that it acts on and raises the empty ones, so these figures depend on its size.", "The shares of the highest filled and the lowest empty state are means over any states that are degenerate with them. Those within 0.3 eV can differ, since a flatter band nearby can outweigh that state.", "Most metals' empty p shells aren't projected on, so their neighbours' counts and shares take in part of that weight.", "These states are calculated without spin–orbit coupling, which would split Pb 6p.", "The remaining notes are on the crystal's structure and ground state.", "In our tests on five chlorides and bromides, the gap in r²SCAN with a U was up to 1.5 eV too narrow. We have tested no fluoride, whose gap may be several eV too narrow.", "r²SCAN+U can choose the wrong magnetic order, or give one to a crystal that really has none."], "caution": "The crystal's structure or ground state is in some doubt; see the notes after the results.", "structure": {"cell": {"a": 5.61, "b": 9.4, "c": 10.405, "alpha": 74.82, "beta": 74.87, "gamma": 89.54}, "sites": [["Pb", "2i", 0.0882, 0.4359, 0.827], ["Pb", "2i", 0.1767, 0.8983, 0.6444], ["Pb", "2i", 0.2677, 0.3596, 0.4481], ["Pb", "2i", 0.3557, 0.829, 0.2608], ["Fe", "1a", 0, 0, 0], ["Fe", "2i", 0.4534, 0.2516, 0.0927], ["F", "2i", 0.0215, 0.875, 0.4498], ["F", "2i", 0.0367, 0.1402, 0.8165], ["F", "2i", 0.078, 0.6152, 0.3687], ["F", "2i", 0.109, 0.6423, 0.6422], ["F", "2i", 0.1709, 0.3695, 0.0852], ["F", "2i", 0.2677, 0.8751, 0.8991], ["F", "2i", 0.3009, 0.1076, 0.0285], ["F", "2i", 0.2925, 0.1374, 0.2821], ["F", "2i", 0.3984, 0.6241, 0.8247], ["F", "2i", 0.3833, 0.6573, 0.1], ["F", "2i", 0.4271, 0.391, 0.6428], ["F", "2i", 0.4851, 0.1325, 0.5437]], "relaxed_in": "r²SCAN+U (U = 2.5 eV on Fe)", "starting_structure": "a measured one from the Crystallography Open Database"}, "values": {"filled_shells": {"Pb 6s": {"electrons_per_atom": 1.9, "centre_eV": -6.63, "lower_mark_eV": -8.9, "upper_mark_eV": -2.7}, "Pb 6p": {"electrons_per_atom": 0.7, "centre_eV": -5.58, "lower_mark_eV": -6.6, "upper_mark_eV": -3.8}, "Fe 3d": {"electrons_per_atom": 5.7, "centre_eV": -6.25, "lower_mark_eV": -9.1, "upper_mark_eV": -1.7}, "F 2p": {"electrons_per_atom": 5.6, "centre_eV": -5.0, "lower_mark_eV": -7.0, "upper_mark_eV": -3.5}}, "shares_within_0.3_eV_of_the_valence_band_top_percent": {"Fe 3d": 94, "F 2p": 6}, "shares_within_0.3_eV_of_the_conduction_band_bottom_percent": {"Fe 3d": 92, "F 2p": 7, "Pb 6p": 1}, "shares_of_the_highest_filled_state_percent": {"Fe 3d": 93, "F 2p": 6}, "shares_of_the_lowest_empty_state_percent": {"Fe 3d": 93, "F 2p": 6, "Pb 6p": 1}, "other_spins_edge_below_the_valence_band_top_eV": 1.81, "other_spins_edge_above_the_conduction_band_bottom_eV": 1.83, "top_and_bottom_have_opposite_spins": true}, "ground_state": {"method": "r²SCAN+U", "program": "our DFT code", "energy_above_hull_meV_per_atom": 0, "magnetic_order": "ferrimagnetic", "kind_of_order_is_decided_in_this_method": false}, "notes_on_the_results": {"notes": ["The remaining notes are on the crystal's structure and ground state.", "The magnetic order is undecided, since the lowest states are too close to rank with confidence.", "The electrons with a U may settle in several states, and this is the lowest that a search found in this cell."]}, "run_times": {"this_property": ["Our DFT code, r²SCAN+U single point with density of states (35 atoms, 72 k-points, 360-point k-mesh for the density of states, spin-polarised): 5.6 min on 16 vCPUs (AMD EPYC)."]}}